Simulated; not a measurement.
{"film": "amorphous InGaZnO₄ (cooled at 3 K/ps)", "defect": "one H in an oxygen vacancy", "method": "Plane-wave PAW DFT in VASP 6.6.1, with the potentials In_d, Ga_d_GW, Zn, O and H, at 450 eV, in a periodic amorphous cell of about 72 metal atoms, made self-consistent at the one k-point (¼, ¼, ¼). Each run begins with a rough one in PBEsol, which in a charged cell gives a BRMIX warning, as it starts from neutral atoms. Every run is a single point at a structure that r²SCAN relaxed in our DFT code, in a cell that a learned potential had quenched. A defect's structure is a minimum from a search about one site. It needn't be the lowest there, nor its charge the stable one. The cell has one defect for about 100 O, and a uniform background cancels any charge. Its O are matched to the perfect film's by the least movement, which also names any vacant site, and a distance from the defect is from the nearest of that site and its H. r²SCAN and LAK are meta-GGAs, and HSE06 is a screened hybrid. A hyperfine coupling, as ESR or ENDOR sees it, is between the cell's one unpaired electron and a nucleus, with the atoms at rest, scalar relativity and no spin–orbit coupling. It has an isotropic (Fermi contact) part and a dipolar one, and its principal values include both. The core's polarisation is included for O, and left out for the metals. The nuclear g-factors are 5.586 for ¹H, −0.758 for ¹⁷O, 1.231 for ¹¹⁵In, 1.344 for ⁶⁹Ga and 0.350 for ⁶⁷Zn, from PySCF's table. An atom's spin is that within its own sphere, so the atoms' spins add up to less than one, and H's small sphere holds only about 37% of a neutral H atom's. The spread is the share of the atoms over which the spin lies, by the participation ratio of their spins' sizes. The pattern's standard deviation is that in field of all the ESR lines together, resolved splittings included, from the couplings of all the cell's In, Ga and H, taken as those isotopes, over all directions, at a g of 2 and in a much greater field. It isn't one line's width, and where one nucleus gives most of it, ESR may see separate lines. In, Ga and Zn count as bonded to O within 2.65, 2.35 and 2.5 Å, and to H within 2.45, 2.2 and 2.25, and H to O within 1.3.", "film's_making": "The film is modelled by 8 cubic, periodic and stoichiometric cells of 168 atoms, with no surface and no hydrogen of their own. A learned potential cooled each from a melt, at 3 K/ps from 1,900 to 700 K, at no pressure. r²SCAN relaxed the cells to zero pressure, though a cube keeps a shear stress of about 1 GPa, and aged them: it put a vacancy (neutral, and +2) or a proton at each O, or a hydride beside each metal atom, relaxed, undid that and relaxed again, and kept any form that was over 0.04 eV lower with no O–O or metal–metal bond. A wider search can still find lower ones. A sputtered or ALD film isn't made so, and its structure may differ.", "known_errors": "Such a form is almost never the stable one, and many sites have none. Of about 2,100, 99% lay over the mean of the two neighbouring charges in HSE06, and a neutral H atom by 1.7 to 3.2 eV. In eight small radicals in r²SCAN, each element's largest principal values were on average within 3% of those of PySCF with all electrons. In another, whose spin lies in a p orbital of O, r²SCAN's isotropic part there was 50% too large, and HSE06's 4%. At a Zn with spin in its d shell, the core's term that is left out can exceed the isotropic coupling. In six defects' cells in r²SCAN, four k-points moved the largest isotropic coupling by at most 3%, though in three the gap closed, so a larger cell, which wasn't tried, might not hold the electron so. LAK's and HSE06's values are at r²SCAN's structure, and would differ at their own. No second code has repeated a film.", "lab_check": "Against the largest principal values at ten nuclei, of interstitial Zn in ZnSe, H in CaF₂, muonium in MgO and the radicals ZnH, GaO and InO, HSE06's median miss was 5%, with eight within 30%, which passes our bars of 15% and three quarters. r²SCAN's was 5%, and LAK's 6%. But the only Ga and In among them, in GaO and InO, were 46 and 68% too small in HSE06, 30 and 44% in r²SCAN, and 10 and 12% in LAK. We found no measured coupling of a vacancy, or in a film.", "series": "Hyperfine couplings: single H atoms in oxygen vacancies in amorphous InGaZnO₄ (cooled at 3 K/ps)", "cell": {"name": "cell 3, site 72", "atoms_with_no_defect": "In24 Ga24 Zn24 O96", "side_Å": 12.85, "film's_density_g/cm³": 5.88}, "charge": "0", "hydrogen_is": "H on metal", "metals_about_the_vacant_site_in_the_perfect_film": "InGaZn2", "atoms_within_4_Å_of_the_defect_or_described_below,_by_their_numbers_in_this_cell,_xyz_in_Å": "the vacant site: -0.12 1.31 -0.29; H 167: 0.00 0.00 0.00; In 15: 0.46 0.05 1.71; Ga 43: -0.14 3.05 0.26; Zn 51: 0.88 1.71 -2.04; Zn 69: -2.11 -0.09 -0.82; O 118: -2.34 0.97 0.66; O 149: -1.01 -1.24 -1.85; O 142: 2.19 0.29 -1.60; O 107: 0.28 2.59 2.10; O 125: 0.26 -2.44 1.21; O 99: 2.29 1.02 1.22; In 8: 0.02 -2.75 -0.90; O 97: -1.75 3.82 -0.08; O 88: -1.33 -0.31 2.78; O 136: 1.32 4.15 -0.02; Ga 31: 3.23 0.25 -0.09; O 143: -0.26 1.21 -3.53; O 77: -3.21 1.56 -1.88; In 3: -3.53 2.58 0.09; O 154: 1.84 -0.82 3.14; O 123: 1.55 3.43 -2.86; Zn 71: 2.44 2.71 2.13; In 17: -2.06 2.30 -3.44; Ga 46: -2.95 0.75 2.41; Zn 56: 1.49 5.66 1.19", "about_this_form": ["In r²SCAN this form's highest filled level lies over the conduction edge or within 0.3 eV of it, so in a larger cell the band may take its electrons."], "electrons": "one more than O²⁻, OH⁻, H⁻ and H₂ need", "spin's_spread": {"r²SCAN": 0.042, "LAK": 0.043, "HSE06": 0.038}, "atom_with_the_most_spin_in_its_sphere": {"r²SCAN": "Ga 43", "LAK": "Ga 43", "HSE06": "Ga 43"}, "nuclei,_which_are_any_H_and_the_atoms_with_the_most_spin_or_contact_density": [{"nucleus": "¹H of atom 167", "neighbours_(and_how_many_O_each_metal_has)": "In at 1.77 Å (5 O); nearest O at 2.44 and 2.62 Å", "spin_in_s,_p_and_d": {"r²SCAN": "0.018 0.001 0.000", "LAK": "0.018 0.001 0.000", "HSE06": "0.015 0.001 0.000"}, "isotropic_coupling_MHz": {"r²SCAN": 72.8, "LAK": 69.7, "HSE06": 57.6}, "principal_values_MHz": {"r²SCAN": [69.3, 70.0, 79.0], "LAK": [66.3, 66.8, 75.8], "HSE06": [53.7, 54.5, 64.7]}}, {"nucleus": "⁶⁹Ga of atom 43", "neighbours": "O at 1.82, 1.85 and 1.94 Å; nearest metal Zn at 2.84 Å", "from_the_defect_Å": 1.83, "in_the_perfect_film": "O at 1.81, 1.84, 1.88 and 1.92 Å; nearest metal Zn at 3.07 Å", "moved_from_there_Å": 0.17, "spin_in_s,_p_and_d": {"r²SCAN": "0.082 0.095 0.012", "LAK": "0.084 0.094 0.011", "HSE06": "0.085 0.099 0.014"}, "isotropic_coupling_MHz": {"r²SCAN": 1575, "LAK": 1619, "HSE06": 1612}, "principal_values_MHz": {"r²SCAN": [1511, 1513, 1702], "LAK": [1550, 1552, 1754], "HSE06": [1545, 1547, 1744]}}, {"nucleus": "⁶⁷Zn of atom 51", "neighbours": "O at 1.94, 1.98 and 2.02 Å; nearest metal Ga at 2.84 Å", "from_the_defect_Å": 2.06, "in_the_perfect_film": "O at 1.94, 1.99, 2.02 and 2.06 Å; nearest metal Zn at 3.07 Å", "moved_from_there_Å": 0.18, "spin_in_s,_p_and_d": {"r²SCAN": "0.047 0.049 0.009", "LAK": "0.047 0.050 0.009", "HSE06": "0.050 0.050 0.008"}, "isotropic_coupling_MHz": {"r²SCAN": 213, "LAK": 204, "HSE06": 215}, "principal_values_MHz": {"r²SCAN": [203, 205, 232], "LAK": [193, 194, 224], "HSE06": [205, 206, 234]}}, {"nucleus": "¹⁷O of atom 97", "neighbours_(and_how_many_O_each_metal_has)": "Ga at 1.82 Å (3 O), Zn at 1.89 Å (4 O), In at 2.18 Å (6 O)", "from_the_defect_Å": 3.0, "in_the_perfect_film": "Ga at 1.81 Å (4 O), Zn at 1.91 Å (4 O), In at 2.16 Å (6 O)", "moved_from_there_Å": 0.1, "spin_in_s,_p_and_d": {"r²SCAN": "0.005 0.060 0.000", "LAK": "0.005 0.063 0.000", "HSE06": "0.005 0.057 0.000"}, "isotropic_coupling_MHz": {"r²SCAN": -45.7, "LAK": -48.0, "HSE06": -44.4}, "principal_values_MHz": {"r²SCAN": [-33.3, -33.8, -70.0], "LAK": [-35.9, -36.2, -72.0], "HSE06": [-32.3, -33.0, -68.0]}}, {"nucleus": "¹⁷O of atom 136", "neighbours_(and_how_many_O_each_metal_has)": "Ga at 1.85 Å (3 O), Ga at 1.89 Å (5 O), Zn at 1.94 Å (5 O)", "from_the_defect_Å": 3.2, "in_the_perfect_film": "Ga at 1.84 Å (4 O), Ga at 1.90 Å (5 O), Zn at 1.98 Å (5 O)", "moved_from_there_Å": 0.08, "spin_in_s,_p_and_d": {"r²SCAN": "0.006 0.058 0.000", "LAK": "0.006 0.060 0.000", "HSE06": "0.006 0.056 0.000"}, "isotropic_coupling_MHz": {"r²SCAN": -54.6, "LAK": -57.6, "HSE06": -54.4}, "principal_values_MHz": {"r²SCAN": [-42.7, -43.0, -78.0], "LAK": [-46.1, -46.4, -80.3], "HSE06": [-42.6, -43.1, -77.5]}}, {"nucleus": "¹¹⁵In of atom 15", "neighbours": "O at 2.12, 2.13, 2.18, 2.55 and 2.57 Å; H at 1.77 Å; nearest metal Ga at 3.31 Å", "from_the_defect_Å": 1.77, "in_the_perfect_film": "O at 2.05, 2.07, 2.24, 2.29, 2.34 and 2.56 Å; nearest metal Ga at 3.21 Å", "moved_from_there_Å": 0.16, "spin_in_s,_p_and_d": {"r²SCAN": "0.006 0.008 0.002", "LAK": "0.007 0.008 0.002", "HSE06": "0.007 0.007 0.002"}, "isotropic_coupling_MHz": {"r²SCAN": 195, "LAK": 184, "HSE06": 199}, "principal_values_MHz": {"r²SCAN": [184, 186, 216], "LAK": [172, 175, 204], "HSE06": [188, 190, 218]}}, {"nucleus": "⁶⁷Zn of atom 56", "neighbours": "O at 1.91, 1.94, 2.09, 2.17 and 2.29 Å; nearest metal Ga at 2.95 Å", "from_the_defect_Å": 4.87, "in_the_perfect_film": "O at 1.93, 1.98, 2.09, 2.20 and 2.22 Å; nearest metal Ga at 2.92 Å", "moved_from_there_Å": 0.06, "spin_in_s,_p_and_d": {"r²SCAN": "0.005 0.003 0.001", "LAK": "0.005 0.003 0.001", "HSE06": "0.004 0.003 0.001"}, "isotropic_coupling_MHz": {"r²SCAN": 22.2, "LAK": 21.3, "HSE06": 18.5}, "principal_values_MHz": {"r²SCAN": [21.3, 21.5, 23.7], "LAK": [20.4, 20.6, 22.8], "HSE06": [17.7, 17.9, 19.9]}}], "ESR_pattern's_standard_deviation_mT": {"whole": {"r²SCAN": 66.9, "LAK": 68.0, "HSE06": 68.1}, "without_the_nucleus_that_adds_most": {"r²SCAN": 22.4, "LAK": 20.7, "HSE06": 22.0}}, "run_times": ["r²SCAN single point with spin, and hyperfine couplings, in VASP (168 atoms): 1,879 s on 16 vCPUs (Intel Xeon).", "LAK single point with spin, and hyperfine couplings, in VASP (168 atoms): 1,601 s on 16 vCPUs (Intel Xeon).", "HSE06 single point with spin, and hyperfine couplings, in VASP (168 atoms): 4,356 s on 32 vCPUs (Intel Xeon)."]}